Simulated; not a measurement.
{"formula": "Cs2FeCuH6", "space_group": "P-3m1", "property": "magnetic ground state among collinear orders", "method": {"name": "r²SCAN", "program": "dft", "known_error": "On insulators without a U in our tests, it told rightly whether a magnet has a net moment or is an antiferromagnet in 124 of 135, missed measured ordered moments by 0.4 μB on average, and gave an order to 9 of 22 that really have none. Its competing phases and elements may have used any of our builds. Put on one zero, their energies agreed within 0.13 meV per atom in nine of ten, but about one magnetic run in fifty ended in another state."}, "notes": ["The moments are spins alone, and a site's is that within a sphere whose radius is about 0.4 of its atom's shortest bond.", "r²SCAN puts the magnetic metals Cr, Fe and Co too low in energy beside many of their compounds, so this crystal's energy above the hull may be too high."], "caution": "Some of these results are doubtful; see the notes after them.", "structure": {"cell": {"a": 6.203, "c": 4.741}, "sites": [["Cs", "2d", "1/3", "2/3", 0.2741], ["Fe", "1a", 0, 0, 0], ["Cu", "1b", 0, 0, 0.5], ["H", "6i", 0.1182, 0.8818, 0.7859]], "relaxed_in": "r²SCAN", "starting_structure": "a calculated one, made by putting other elements into a structure from the Materials Project or the Crystallography Open Database and relaxing it with the learned potential PET-OMat"}, "values": {"magnetic_order": "antiferromagnetic", "kind_of_order_is_decided_in_this_method": true, "net_moment_μB_per_formula_unit": 0.0, "site_moments_μB": {"Fe": [0.97, -0.97]}, "list_of_orders_from_another_structure_or_filling": [{"order": "the ground state's order (spins opposed in all of the Fe–Fe pairs at 4.67 Å and 2/3 at 6.22 Å)", "energy_meV_per_magnetic_atom": -122}, {"order": "spins opposed in none of the Fe–Fe pairs at 4.67 Å and 2/3 at 6.22 Å", "energy_meV_per_magnetic_atom": -119}, {"order": "parallel spins", "energy_meV_per_magnetic_atom": 0}, {"order": "spins opposed in half of the Fe–Fe pairs at 4.67 Å and 2/3 at 6.22 Å", "energy_meV_per_magnetic_atom": 24}]}, "ground_state": {"method": "r²SCAN", "program": "dft", "energy_above_hull_meV_per_atom": 15}, "notes_on_the_results": {"notes": ["By their coarse meshes of k-points, the list's energies can be several meV off.", "Spins are opposed in all of the Fe–Fe pairs at 4.74 Å and in 2/3 at 6.20 Å. The spins form alternating (011) layers, 3.6 Å apart.", "This is the lowest state found from ten collinear starts. The list's distances and energies, per Fe, are from rougher runs with fewer k-points, on the structure to which parallel spins first relaxed. With the two compared states relaxed and with the full k-points, this state lies 12.4 meV per Fe below parallel spins. The list leaves out further states, from +116 up. In the list, the state at 0 is a metal.", "Parallel spins gain 145 meV per Fe by a distortion that changes the crystal's symmetry, to which an opposed order led, and the comparison allows for that.", "In its magnetic order, a distortion strains the crystal by up to 0.4% and shifts atoms by up to 0.04 Å, which is averaged out in the structure that is given.", "The list is from before parallel spins gained 145 meV per Fe, so its differences hold much of that gain, and aren't couplings of the spins.", "Without a U, the gap in r²SCAN of a compound with moments on an open d shell can be several times too narrow."]}}